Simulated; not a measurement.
{"formula": "Zr2Co6B", "space_group": "Fm-3m", "property": "magnetic moments under pressure", "method": {"name": "r²SCAN, from cells of slightly less and more volume with the shape and atoms relaxed, at 0 K", "program": "dft", "known_error": "In our tests of r²SCAN on three strongly magnetic metals, the net moment's fall with pressure was within 12% of the measured one in two of them, but three times too small in YFe₂, and in 29 crystals whose d ln m/d ln V was 1 or more, another meta-GGA found no magnetic order in half, and typically differed by a factor of two in the rest."}, "notes": ["The remaining notes are on the crystal's structure and ground state.", "r²SCAN puts the magnetic metals Cr, Fe and Co too low in energy beside many of their compounds, so one that has been made can seem unstable, most of all where that element is among its competing phases.", "r²SCAN can give a metal moments that are too large, or that the real one lacks, and can choose the wrong order."], "values": {"log_moment_slope_with_log_volume": 1.53, "hydrostatic_bulk_modulus_GPa": 210}, "structure": {"cell": {"a": 7.522}, "sites": [["Zr", "8c", 0.25, 0.25, 0.25], ["Co", "24e", 0.2607, 0, 0], ["B", "4a", 0, 0, 0]], "relaxed_in": "r²SCAN", "starting_structure": "a calculated one, made by putting other elements into a structure from the Materials Project or the Crystallography Open Database and relaxing it with the learned potential PET-OMat"}, "ground_state": {"method": "r²SCAN", "program": "dft", "energy_above_hull_meV_per_atom": 87, "magnetic_order": "ferromagnetic"}, "notes_on_the_results": {"notes": ["With 2% less and more volume (steps of 0.02 in ln V), and the shape and atoms relaxed, in the same magnetic order, the pressure changes by +4.40 and −4.02 GPa, which is a bulk modulus of 210 GPa.", "The integral of the spin density's size, which is 0.66 μB per atom, changes by −2.98% when squeezed and by +3.13% when stretched, so d ln m/d ln V is 1.53. The net moment changes by −0.005 and +0.007 μB per formula unit."]}, "run_times": {"this_property": ["r²SCAN relaxation in a fixed cell, 3 runs (9 atoms, 1,024 k-points, spin-polarised): from 10 s (1 step) to 15 s (3 steps) on 16 vCPUs (AMD EPYC), summing to 38 s."]}}